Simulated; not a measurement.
{"property": "XPS core-level shifts at a defect", "host": "germanium", "formula": "Ge", "space_group": "Fd-3m", "defect": "Bi on a site of Ge next to Ga on a site of Ge", "symbol": "Bi_Ge–Ga_Ge(0)", "charge": 0, "series": ["Core-level shifts of Bi in germanium", "Core-level shifts of Ga in germanium", "Core-level shifts of the host's atoms around a guest on a site of Ge next to Ga on a site of Ge in germanium"], "method": "Every value is calculated by DFT, and not measured, in the plane-wave PAW program VASP 6.6.1. The cell has 216 sites, on the measured lattice (at 298 K, doi:10.1107/S0021889875010965), with one mean-value k-point, a cutoff of 410 eV, a finer grid for the density than usual and the PAW files Bi_d, Ga_d_GW and Ge_GW. The Ge that gets a hole has Ge_d_GW instead, whose d shell is in the valence, both with the hole and without, but not in the relaxation or the table of atoms. The start is the lowest state of this charge in an earlier search of many sites, shapes and spins, in r²SCAN and HSE06. Its relaxation is in the meta-GGA r²SCAN, as a closed shell. That state's bonds, charges and core levels are used to choose at most three atoms, within 5.5 Å of the defect. On that structure, r²SCAN, the screened hybrid HSE06 and the GGA PBEsol give each one's binding energy as the difference of two total energies (ΔSCF), without and with a whole core hole. Its electron leaves the cell, the valence electrons relax, and the atoms and the other core electrons are held. The hole has no spin, and there is no spin–orbit coupling. Such an energy holds a constant of the PAW file, so only its shift is given, from a reference in the same supercell. Our own code aligns each cell with the perfect one by its far atoms' core levels, and takes out the potential of a charged defect's images, as Kumagai and Oba's point charges (Phys. Rev. B 89, 195205) in the crystal's calculated static permittivity. Bader charges are from critic2, with the smooth valence density summed in the whole density's basins, so they can differ from all-electron ones. The warm-ups start from neutral atoms' density, which in a charged cell draws a harmless warning from VASP's mixer (BRMIX).", "definitions": "A positive shift is to a higher binding energy. It's that between two peaks of one sample, with one Fermi level, in the limit of few defects. A defect that moves the Fermi level also moves all the peaks together, which isn't counted. A charged defect's own potential is counted, with no screening by free carriers or by a nearby defect of the other sign. The initial-state part is from the Kohn–Sham core level in the ground state, and the screening part is the rest, which is negative where the electrons screen the hole better than at the reference. The final state is the one that an SCF with a closed shell reached, and there are no satellites, widths or intensities. Few atoms lie beside a dilute defect, so a shift doesn't show that its peak could be seen. A small v is a vacancy.", "lab_check": "This method missed its lab check, whose mark was a mean miss of 25%. On 36 shifts of a host's atom with one or two known bonds changed, r²SCAN's mean miss was 0.63 eV, or 56% of the measured shifts' mean size (59% in HSE06 and 52% in PBEsol). Of the 34 that were measured at 0.3 eV or more, it gave 33 the right sign and 1 almost no shift, but it gave the smaller shift of Si–H in silicon the wrong sign. All are lines of O, C, Si, Ge or As, so no metal's line was checked, and none was measured at a lone defect in a bulk crystal. They are of the same bond at a surface, at an interface or in a film, where its strain, screening and charge differ. Our shift was too large in 13 of the 14 where our defect was charged (mostly O–H), and too small in 15 of the 22 where it was neutral. On 6 shifts between two forms of a guest, mostly in heavily doped or implanted samples, r²SCAN's mean miss was 2.55 eV (89%), with every sign right. Most of that miss is from two shifts in SiO₂ between forms of opposite charge, which it made about 2.5 times too large.", "known_error": "In our tests in r²SCAN, a cell about twice as large moved 35 shifts at 16 charged defects by a mean 0.02 eV (1.5% of their mean size) and at most 0.08, and 12 shifts at 6 neutral ones by a mean 0.04 eV (6%) and at most 0.15, at a deep defect in silicon. A cutoff of 600 eV with harder PAW files for the light elements moved 20 shifts by a mean 0.01 eV (0.7%). Like atoms' core levels in the perfect cells differ by up to 0.04 eV, and mostly by under 0.01, so a shift of under 0.1 eV means little. Searching 61 defects again, with three times the random moves, found a lower state at 7 of their 183 stable charges (4%).", "notes": ["With one k-point, atoms that should be alike beside a deep defect in silicon can differ in their places and shifts, and the most shifted of them is the one given. This host's narrow gap probably gives it the same error.", "Bi's PAW file holds its 5s and 5p shells frozen. It wasn't tested, but in our tests on gas molecules such files made W's and Pt's 4f shifts 31 and 4% larger than all-electron ΔSCF's in PySCF."], "lines": [{"line": "Bi 4f", "atom": "Bi1", "which": "the defect's own Bi", "neighbours_in_r²SCAN": "1 Ga at 2.68 Å and 3 Ge at 2.68 Å", "Bader_charge_in_r²SCAN_e": -0.01, "against": "the line of Bi_Ge(+1) in the same crystal", "shift_eV": {"r²SCAN": -0.44, "HSE06": -0.45, "PBEsol": -0.4}, "agreement_between_methods": "The three methods agree on the sign. They span 0.05 eV, or 12% of their mean size.", "parts_in_r²SCAN_eV": {"initial_state": -0.45, "screening": 0.01}, "alignment_and_images_included_in_r²SCAN_eV": -0.15, "reference_sites_in_r²SCAN": [{"neighbours": "4 Ge at 2.68 to 2.69 Å", "Bader_charge_e": 0.04}]}, {"line": "Ga 2p", "atom": "Ga2", "which": "the defect's own Ga", "neighbours_in_r²SCAN": "3 Ge at 2.40 Å and 1 Bi at 2.68 Å", "Bader_charge_in_r²SCAN_e": 0.32, "against": "the line of Ga_Ge(-1) in the same crystal", "shift_eV": {"r²SCAN": 0.46, "HSE06": 0.47, "PBEsol": 0.41}, "agreement_between_methods": "The three methods agree on the sign. They span 0.06 eV, or 13% of their mean size.", "parts_in_r²SCAN_eV": {"initial_state": 0.47, "screening": -0.01}, "alignment_and_images_included_in_r²SCAN_eV": 0.19, "reference_sites_in_r²SCAN": [{"neighbours": "4 Ge at 2.42 to 2.43 Å", "Bader_charge_e": 0.34}]}, {"line": "Ge 2p", "atom": "Ge3", "which": "the Ge whose bonds the defect changes most, or one of several such, which is on or near a site of its own, 2.4 Å from the nearest part of the defect", "neighbours_in_r²SCAN": "1 Ga at 2.40 Å and 3 Ge at 2.44 Å", "Bader_charge_in_r²SCAN_e": -0.1, "against": "the line of Ge in the perfect crystal", "shift_eV": {"r²SCAN": -0.28, "HSE06": -0.29, "PBEsol": -0.24}, "agreement_between_methods": "The three methods agree on the sign. They span 0.05 eV, or 19% of their mean size.", "parts_in_r²SCAN_eV": {"initial_state": -0.26, "screening": -0.02}, "alignment_and_images_included_in_r²SCAN_eV": 0.04, "reference_sites_in_r²SCAN": [{"neighbours": "4 Ge at 2.45 Å", "Bader_charge_e": 0.0}]}], "structure_in_r²SCAN": {"shape": "One Bi lies on a 4-fold site of Ge, with 1 Ga at 2.68 Å and 3 Ge at 2.68 Å. One Ga lies 0.32 Å from a 4-fold site of Ge, with 3 Ge at 2.40 Å and 1 Bi at 2.68 Å. Those two atoms are 2.68 Å apart.", "largest_force_eV_per_Å": 0.02, "triplet_above_the_closed_shell_at_this_structure_and_k_point_eV": 0.67, "nearest_and_most_shifted_atoms": {"columns": "atom, x, y and z (Å from the defect's middle), Bader charge (e), and initial-state shift (eV; Bi 4f, Ga 2p and Ge 2p) from its own site in the perfect crystal, or for one of the defect's own atoms from its reference. The initial-state shifts of Ge are rough here, with the d shell frozen, which has moved them by up to 0.6 eV, or more than their size", "rows": ["Bi1 0.773 0.773 -0.773 -0.01 -0.45", "Ga2 -0.772 -0.772 0.773 +0.32 +0.47", "Ge3 0.837 -2.035 2.034 -0.10 -0.33", "Ge4 -2.034 0.838 2.034 -0.10 -0.33", "Ge5 -2.034 -2.034 -0.838 -0.10 -0.33", "Ge6 2.358 2.359 0.690 -0.02 +0.13", "Ge7 -0.691 2.359 -2.359 -0.02 +0.13", "Ge8 2.359 -0.691 -2.360 -0.02 +0.13", "Ge9 -3.442 -0.574 3.442 +0.00 -0.09", "Ge10 -0.574 -3.442 3.442 +0.00 -0.09", "Ge11 -3.442 -3.443 0.574 +0.00 -0.09", "Ge12 2.239 -0.605 3.432 +0.00 -0.02", "Ge13 -0.605 2.239 3.432 +0.00 -0.02", "Ge14 2.239 -3.433 0.605 +0.00 -0.02", "Ge15 -3.433 2.239 0.605 +0.00 -0.02", "Ge16 -0.606 -3.433 -2.239 +0.00 -0.02"]}, "references": {"Bi_Ge(+1)": "One Bi lies on a 4-fold site of Ge, with 4 Ge at 2.68 to 2.69 Å.", "Ga_Ge(-1)": "One Ga lies on a 4-fold site of Ge, with 4 Ge at 2.42 to 2.43 Å."}, "primitive_cell_Å": ["0.0000 2.8289 -2.8289", "-2.8285 -2.8288 0.0000", "0.0000 2.8289 2.8289"], "supercell_matrix": [[3, 6, 3], [3, 0, 3], [3, 0, -3]], "nearest_image_Å": 17}, "run_times": ["r²SCAN relaxation in VASP, with core levels and a triplet's single point, 3 runs (216 atoms): 867 to 1,741 s each on 16 vCPUs (AMD EPYC).", "r²SCAN relaxation of the perfect cell in VASP, with core levels (216 atoms): 403 s on 16 vCPUs (AMD EPYC).", "r²SCAN single point in VASP, and its Bader charges in critic2, 4 runs (216 atoms): 764 to 1,285 s each on 16 vCPUs (AMD EPYC).", "r²SCAN single points without a core hole and with each, in VASP, from a semilocal warm-up, 5 runs (216 atoms): 749 to 1,234 s each on 16 vCPUs (AMD EPYC, Intel Xeon).", "HSE06 single point without a core hole, in VASP, from a semilocal warm-up, 6 runs (216 atoms): 1,335 to 3,174 s each on 16 vCPUs (AMD EPYC, Intel Xeon).", "HSE06 single point with a core hole, in VASP, from a semilocal warm-up, 6 runs (216 atoms): 1,554 to 3,124 s each on 16 vCPUs (AMD EPYC, Intel Xeon).", "PBEsol single points without a core hole and with each, in VASP, from a semilocal warm-up, 5 runs (216 atoms): 379 to 594 s each on 16 vCPUs (AMD EPYC, Intel Xeon).", "PBEsol single point without a core hole, in VASP, from a semilocal warm-up (216 atoms): 180 s on 16 vCPUs (AMD EPYC)."]}